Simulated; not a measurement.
{"formula": "Sc5In", "space_group": "Cmmm", "property": "relaxed structure and formation energy", "method": {"name": "r²SCAN", "program": "dft", "known_error": "On alloys and other crystals with few anions or none in our tests, it missed measured formation enthalpies by 0.05 eV per atom and volumes by 1.5% on average. Its competing phases and elements may have used any of our builds. Put on one zero, their energies agreed within 0.13 meV per atom in nine of ten, but about one magnetic run in fifty ended in another state."}, "notes": ["A learned potential took the relaxation's first steps, and DFT finished it. No distortion of lower symmetry was looked for, except any that an order of spins or orbitals brings, so the crystal may be unstable against one.", "The hull is built from a list of measured and predicted phases of these elements, in the same method. Most of those were relaxed by a learned potential and then loosely by DFT, which in a few left the potential's cell as it was.", "In our tests the cohesive energies of 22 transition metals missed by 0.4 eV per atom on average, and a compound carries its elements' errors in proportion.", "The states at the Fermi level are averaged over about 0.1 eV.", "A label such as Sc1 counts that element's sites, in the structure's order.", "The formation energy is relative to hcp Sc (ferromagnetic in r²SCAN, unlike the real metal; the moments lower that metal by about 40 meV per Sc atom) and tetragonal In.", "Our list of phases has no other structure of this formula, so none was compared."], "caution": "Some of these results are doubtful; see the notes after them.", "values": {"formation_energy_eV_per_atom": -0.212, "energy_above_hull_meV_per_atom": 43, "cohesive_energy_eV_per_atom": 3.97, "band_gap_eV": 0.0, "states_at_fermi_level_per_eV_per_atom": 0.56, "unenhanced_sommerfeld_coefficient_mJ_per_K2_per_mol_of_atoms": 1.33, "density_g_per_cm3": 3.94, "volume_Å3_per_atom": 23.85, "magnetic_order": "antiferromagnetic", "kind_of_order_is_decided_in_this_method": true, "net_moment_μB_per_formula_unit": 0.0, "dimensions_of_bonding": 3, "is_polar": false, "nearest_neighbours_Å": {"Sc–Sc": 3.18, "Sc–In": 3.2}, "neighbours": {"Sc1": "8 Sc (4 at 3.18 and 4 at 3.27 Å) and 4 In at 3.20 Å [cuboctahedron]", "Sc2": "10 Sc at 3.20 to 3.29 Å and 2 In at 3.25 Å [cuboctahedron]", "Sc3": "10 Sc at 3.18 to 3.38 Å and 2 In at 3.21 Å [cuboctahedron]", "In": "12 Sc (4 at 3.20, 4 at 3.21 and 4 at 3.25 Å) [cuboctahedron]"}, "lowest_mixture_of_other_formulas": [{"formula": "Sc3In", "space_group": "P6_3/mmc", "share_of_atoms": 0.667, "formation_energy_eV_per_atom": -0.382, "structure_is_from": "the Materials Project"}, {"formula": "Sc", "share_of_atoms": 0.333}], "energy_above_that_mixture_meV_per_atom": 43}, "structure": {"cell": {"a": 4.555, "b": 14.014, "c": 4.485}, "sites": [["Sc", "2a", 0, 0, 0], ["Sc", "4i", 0, 0.3324, 0], ["Sc", "4j", 0, 0.161, 0.5], ["In", "2c", 0.5, 0, 0.5]], "relaxed_in": "r²SCAN", "before_relaxation": {"source": "a calculated one from the Alexandria database", "space_group": "Cmmm", "cell": {"a": 4.525, "b": 13.945, "c": 4.488}, "sites": [["Sc", "2a", 0, 0, 0], ["Sc", "4i", 0, 0.3296, 0], ["Sc", "4j", 0, 0.1625, 0.5], ["In", "2c", 0.5, 0, 0.5]]}}, "notes_on_the_results": {"notes": ["The relaxed crystal is itself among the listed phases, one from Alexandria.", "DFT often gives a metal weak moments that the real one lacks, so this one's may not be real.", "In its magnetic order, a distortion shifts atoms by up to 0.03 Å, which is averaged out in the structure that is given."]}, "run_times": {"relaxation_and_ground_state": ["The learned potential PET-MAD, first guess at the structure, which DFT may not use (6 atoms): 13 s on 4 vCPUs (Intel Xeon).", "r²SCAN single point, 12 runs (6 atoms): from 9 s (288 k-points, light settings) to 31 s (288 k-points, spin-polarised, light settings) on 4 vCPUs (AMD EPYC), summing to 4.0 min.", "r²SCAN single point, 22 runs (spin-polarised): from 8 s to 31 s (both of those: 12 atoms, 144 k-points, light settings) on 16 vCPUs (AMD EPYC), summing to 5.5 min.", "r²SCAN relaxation, 4 runs (spin-polarised): from 20 s (6 atoms, 280 k-points, 6 steps) to 48 s (12 atoms, 324 k-points, 2 steps) on 16 vCPUs (AMD EPYC), summing to 2.3 min.", "r²SCAN single point with band energies (12 atoms, 324 k-points, bands at 166 k-points, spin-polarised): 66 s on 16 vCPUs (AMD EPYC).", "Together these used 2.7 vCPU-hours."]}}